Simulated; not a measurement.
{"formula": "YFeGe3", "space_group": "Cmcm", "property": "relaxed structure and formation energy", "method": {"name": "r²SCAN", "program": "dft", "known_error": "On magnetic metals in our tests, it missed measured formation enthalpies by 0.08 eV per atom and volumes by 2% on average. Its competing phases and elements may have used any of our builds. Put on one zero, their energies agreed within 0.13 meV per atom in nine of ten, but about one magnetic run in fifty ended in another state."}, "notes": ["A learned potential took the relaxation's first steps, and DFT finished it. No distortion of lower symmetry was looked for, except any that an order of spins or orbitals brings, so the crystal may be unstable against one.", "The hull is built from a list of measured and predicted phases of these elements, in the same method. Most of those were relaxed by a learned potential and then loosely by DFT, which in a few left the potential's cell as it was.", "In our tests the cohesive energies of 22 transition metals missed by 0.4 eV per atom on average, and a compound carries its elements' errors in proportion.", "The states at the Fermi level are averaged over about 0.1 eV.", "A label such as Ge1 counts that element's sites, in the structure's order.", "The formation energy is relative to hcp Y (ferromagnetic in r²SCAN, unlike the real metal; the moments lower that metal by about 40 meV per Y atom), ferromagnetic bcc Fe and diamond Ge.", "r²SCAN puts the magnetic metals Cr, Fe and Co too low in energy beside many of their compounds, so one that has been made can seem unstable, most of all where that element is among its competing phases. In our tests, the formation energies of CoSb, Co₂P, Zr₂Co, HfCo₂, FeGe, FeSi and Cr₃Si lay about 0.1 to 0.2 eV per atom above measured ones, but those of Pt's alloys with Cr or Fe (CrPt₃, FePt, FePt₃ and Fe₃Pt) lay about as far below.", "r²SCAN can give a metal moments that are too large, or that the real one lacks, and can choose the wrong order."], "caution": "Some of these results are doubtful; see the notes after them.", "values": {"formation_energy_eV_per_atom": -0.278, "energy_above_hull_meV_per_atom": 166, "cohesive_energy_eV_per_atom": 4.36, "band_gap_eV": 0.0, "states_at_fermi_level_per_eV_per_atom": 0.3, "unenhanced_sommerfeld_coefficient_mJ_per_K2_per_mol_of_atoms": 0.71, "density_g_per_cm3": 6.75, "volume_Å3_per_atom": 17.85, "magnetic_order": "antiferromagnetic", "kind_of_order_is_decided_in_this_method": true, "net_moment_μB_per_formula_unit": 0.0, "dimensions_of_bonding": 3, "is_polar": false, "nearest_neighbours_Å": {"Fe–Ge": 2.45, "Y–Ge": 2.95}, "neighbours": {"Y": "12 Ge at 2.95 to 3.27 Å", "Fe": "6 Ge (4 at 2.45 and 2 at 2.48 Å) and 2 Fe at 2.86 Å", "Ge1": "2 Fe at 2.48 Å, 2 Ge at 2.57 Å and 4 Y (2 at 3.02 and 2 at 3.12 Å)", "Ge2": "2 Fe at 2.45 Å, 2 Ge at 2.50 and 2.57 Å and 4 Y (1 at 2.95, 1 at 3.08 and 2 at 3.27 Å)"}, "shortest_distances_of_other_pairs_Å": {"Y–Fe": 3.57}, "lowest_mixture_of_other_formulas": [{"formula": "YFe2Ge2", "space_group": "I4/mmm", "share_of_atoms": 0.5, "formation_energy_eV_per_atom": -0.473, "structure_is_from": "the Materials Project"}, {"formula": "Y3Ge5", "space_group": "Fdd2", "share_of_atoms": 0.267, "formation_energy_eV_per_atom": -0.774, "structure_is_from": "the Materials Project"}, {"formula": "Ge", "share_of_atoms": 0.233}], "energy_above_that_mixture_meV_per_atom": 166}, "structure": {"cell": {"a": 6.031, "b": 10.362, "c": 5.713}, "sites": [["Y", "4c", 0, 0.3156, 0.25], ["Fe", "4a", 0, 0, 0], ["Ge", "4c", 0, 0.8046, 0.25], ["Ge", "8g", 0.2069, 0.5876, 0.25]], "relaxed_in": "r²SCAN", "before_relaxation": {"source": "a guess, made by putting other elements into a known structure and scaling its cell", "space_group": "P6_3/mmc", "cell": {"a": 6.053, "c": 5.629}, "sites": [["Y", "2c", "1/3", "2/3", 0.25], ["Fe", "2a", 0, 0, 0], ["Ge", "6h", 0.8066, 0.6132, 0.25]]}}, "notes_on_the_results": {"notes": ["The crystal's relaxation began in space group P6_3/mmc with 10 atoms in the primitive cell, and didn't keep that symmetry.", "Another structure of this formula, one built by analogy with a form of YNiGe₃, in space group Cmmm, lies 103 meV per atom below the crystal. That structure has a formation energy of −0.381 eV per atom and 18.6 Å³ per atom, and is listed with 10 atoms in its primitive cell. On its own mesh of k-points, that structure's gap is zero in r²SCAN.", "A non-collinear magnetic order, of which none was calculated, is likely to be lower."]}, "run_times": {"relaxation_and_ground_state": ["The learned potential PET-OMat, first guess at the structure, which DFT may not use (10 atoms): 8 s on 4 vCPUs (Intel Xeon).", "r²SCAN single point, 12 runs: from 11 s (10 atoms, 6×6×6 k-mesh, light settings) to 63 s (20 atoms, 108 k-points, spin-polarised, light settings) on 4 vCPUs (Intel Xeon), summing to 5.4 min.", "r²SCAN single point, 13 runs (spin-polarised): from 9 s (10 atoms, 9×9×9 k-mesh) to 67 s (20 atoms, 240 k-points) on 16 vCPUs, summing to 6.0 min.", "r²SCAN relaxation, 7 runs (spin-polarised): from 11 s (10 atoms, 252 k-points, 4 steps) to 96 s (20 atoms, 100 k-points, 13 steps) on 16 vCPUs (Intel Xeon), summing to 4.7 min.", "r²SCAN single point with band energies (20 atoms, 240 k-points, bands at 150 k-points, spin-polarised): 82 s on 16 vCPUs (AMD EPYC).", "Together these used 3.6 vCPU-hours."]}}